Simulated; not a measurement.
{"formula": "Tl3Cu3Ta2S8", "space_group": "C2", "property": "electric field gradients and quadrupole couplings", "method": {"name": "r²SCAN+rVV10", "program": "dft", "known_error": "In our tests on 74 crystals, 83 quadrupole couplings of various elements lay typically 10% from the measured ones, and within 25% four times in five, though small ones can be far off."}, "notes": ["The gradients are for atoms at rest. Vzz is the tensor's principal value of largest size. A coupling is the size of eQVzz/h, for the isotope's tabulated quadrupole moment Q (Stone, IAEA, INDC(NDS)-0833, 2021). A site's number counts its element's sites in the structure's order.", "Spin–orbit coupling is left out, which can move the gradients at and beside Tl and Ta. In our tests it moved some heavy elements' by next to nothing, and Bi's in Bi₂Se₃ by over half.", "We haven't compared a gradient at Tl1 and Tl2 with measurement, so the known error doesn't cover it.", "The remaining notes are on the crystal's structure and ground state.", "r²SCAN+rVV10 puts Cu's and Ag's filled d levels too high, so such a compound's gap is typically 0.6 to 1.1 eV too narrow, and can close.", "With spin–orbit coupling a gap in r²SCAN+rVV10 is usually too narrow, so it needn't be nearer the real one than the gap without."], "caution": "Some of these results are doubtful; see the notes after them.", "values": {"sites": {"Tl1": {"Vzz_1e21_V_per_m2": -8.41, "asymmetry": 0.56}, "Tl2": {"Vzz_1e21_V_per_m2": -9.83, "asymmetry": 0.41}, "Cu1": {"Vzz_1e21_V_per_m2": -1.3, "asymmetry": 0.9, "Vzz_axis": "at 45° to its shortest bond (to S)", "isotope": "63Cu", "quadrupole_coupling_size_MHz": 6.92, "highest_NQR_line_MHz": 3.9}, "Cu2": {"Vzz_1e21_V_per_m2": -1.55, "asymmetry": 0.53, "Vzz_axis": "at 40° to its shortest bond (to S)", "isotope": "63Cu", "quadrupole_coupling_size_MHz": 8.23, "highest_NQR_line_MHz": 4.31}, "Ta": {"Vzz_1e21_V_per_m2": -11.6, "asymmetry": 0.91, "isotope": "181Ta", "quadrupole_coupling_size_MHz": 892, "highest_NQR_line_MHz": 174}, "S1": {"Vzz_1e21_V_per_m2": 3.87, "asymmetry": 0.56, "isotope": "33S", "quadrupole_coupling_size_MHz": 6.49, "highest_NQR_line_MHz": 3.41}, "S2": {"Vzz_1e21_V_per_m2": 4.22, "asymmetry": 0.49, "isotope": "33S", "quadrupole_coupling_size_MHz": 7.07, "highest_NQR_line_MHz": 3.68}, "S3": {"Vzz_1e21_V_per_m2": 3.77, "asymmetry": 0.63, "isotope": "33S", "quadrupole_coupling_size_MHz": 6.33, "highest_NQR_line_MHz": 3.37}, "S4": {"Vzz_1e21_V_per_m2": 4.34, "asymmetry": 0.51, "isotope": "33S", "quadrupole_coupling_size_MHz": 7.29, "highest_NQR_line_MHz": 3.8}}}, "structure": {"cell": {"a": 19.234, "b": 5.514, "c": 7.237, "beta": 96.31}, "sites": [["Tl", "2a", 0, 0, 0], ["Tl", "4c", 0.1785, 0.5091, 0.2071], ["Cu", "2b", 0, 0.747, 0.5], ["Cu", "4c", 0.1263, 0.2452, 0.6808], ["Ta", "4c", 0.1317, 0.7449, 0.6911], ["S", "4c", 0.0383, 0.5094, 0.7564], ["S", "4c", 0.0945, 0.9798, 0.436], ["S", "4c", 0.1663, 1.0016, 0.9319], ["S", "4c", 0.2191, 0.4918, 0.6293]], "relaxed_in": "r²SCAN+rVV10", "starting_structure": "a calculated one from the Materials Project"}, "ground_state": {"method": "r²SCAN+rVV10", "program": "dft", "energy_above_hull_meV_per_atom": 0, "magnetic_order": "none"}, "notes_on_the_results": {"notes": ["By Löwdin's projections, Cu1's d orbitals hold 9.71 electrons, and dxy + dx²−y² − (dxz + dyz)/2 − dz² is +0.03, with z along the axis of Vzz; Cu2's d orbitals hold 9.72 electrons, and dxy + dx²−y² − (dxz + dyz)/2 − dz² is +0.03, with z along the axis of Vzz. These counts move charge from anions to cations, so they compare only between sites with like neighbours, and to about 0.03 electron. A positive imbalance makes Vzz more positive, but uneven p orbitals, which aren't counted, often outweigh it.", "Where the asymmetry is near 1, Vzz's sign and axis say little."]}, "run_times": {"this_property": ["r²SCAN+rVV10 single point with electric field gradients (16 atoms, 135 k-points): 24 s on 16 vCPUs (AMD EPYC).", "r²SCAN+rVV10 single point (16 atoms, 135 k-points): 33 s on 16 vCPUs (AMD EPYC).", "Together these used 15 vCPU-minutes."]}}